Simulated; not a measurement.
{"formula": "La(SO4)(OH)", "space_group": "P2_1/c", "property": "spin–orbit splittings at the band edges", "method": {"name": "r²SCAN with spin–orbit coupling", "program": "dft", "known_error": "In our tests on 11 semiconductors with no atom heavier than tellurium, r²SCAN's split-off energies were typically 5% under the measured ones (in Carrier and Wei, arXiv:cond-mat/0403409), while its gaps are usually too narrow, and its spin splittings have had only one test against measurement (Sakano et al., arXiv:1205.3005)."}, "notes": ["The bands, and so the gap, were made self-consistent with spin–orbit coupling, with no atom moved.", "The crystal has an inversion, which with time reversal keeps every level twofold, so no band's spins are split.", "Coordinates of k are in the reciprocal axes of the conventional cell.", "The remaining notes are on the crystal's structure and ground state.", "The gap in r²SCAN is typically 20 to 30% too narrow, by our tests."], "structure": {"cell": {"a": 4.555, "b": 12.678, "c": 7.185, "beta": 111.21}, "sites": [["La", "4e", 0.1601, 0.0666, 0.3018], ["H", "4e", 0.2101, 0.6537, 0.968], ["S", "4e", 0.4004, 0.144, 0.8858], ["O", "4e", 0.1958, 0.0696, 0.9483], ["O", "4e", 0.225, 0.2424, 0.8151], ["O", "4e", 0.2364, 0.5865, 0.037], ["O", "4e", 0.3119, 0.665, 0.4427], ["O", "4e", 0.4677, 0.094, 0.7198]], "relaxed_in": "r²SCAN", "starting_structure": "a guess, made by putting other elements into another crystal's structure, and relaxing or resizing it with learned potentials"}, "values": {"r²SCAN_gap_without_the_coupling_eV": 5.34, "r²SCAN_gap_with_the_coupling_eV": 5.32, "valence_top_at": "zone-boundary point k = (0.5, 0.5, −0.5)", "conduction_bottom_at": "near k = (0.17, 0, −0.17)", "valence_spin_splitting_meV": 0, "valence_spin_splitting_coefficient_α_eV_Å": 0, "conduction_spin_splitting_meV": 0, "conduction_spin_splitting_coefficient_α_eV_Å": 0}, "measured": ["Measured: optical gap 5.18 eV (powder, direct-gap extrapolation, UV-vis absorption).", "Measured: optical gap 5.18 eV (powder, direct-gap Tauc exponent, UV-vis absorption)."], "ground_state": {"method": "r²SCAN", "program": "dft", "energy_above_hull_meV_per_atom": 0, "magnetic_order": "none"}, "notes_on_the_results": {"notes": ["Without the coupling, neither edge is a threefold level that lies clear of the other bands, so no split-off energy is given."]}, "run_times": {"this_property": ["r²SCAN+SOC single point with band energies (32 atoms, 24 k-points, with a search for the band edges over many further k-points): 25 s on 16 vCPUs (Intel Xeon)."]}}